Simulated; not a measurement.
{"formula": "MnCr2S4", "space_group": "C2/m", "property": "magnetocrystalline anisotropy and orbital moments", "method": {"name": "r²SCAN with spin–orbit coupling, in the projected form, by second variation, without the spins' canting", "program": "dft", "known_error": "On insulators with first-row d³ or high-spin d⁵ ions in our tests, it missed the measured anisotropy by up to 0.35 meV per magnetic atom. On eight of those in the DFT code, second variation missed by up to 0.13 meV, which was half of that crystal's measured value, and gave the wrong sign for one with a tiny anisotropy. r²SCAN has no unique form for spins that can tilt. On 60 random magnets with small cells, in the DFT code but with older PAW data and coarser k-meshes, the spin–orbit part in its multicollinear form, which we trust less, differed from the projected form's by a median of 21%, and had the other sign for 6."}, "notes": ["These values belong to the calculated collinear order, which may well not be the real one, and another order would have others.", "In the calculated order, spins are opposed in all of the Cr–Mn pairs at 3.00 Å and in all of the Cr–Cr pairs at 3.30 Å. The real crystal's pattern can be another.", "The anisotropy is for 0 K, and includes the dipolar energy. We haven't tested the orbital moments against measurements.", "An element's sites are numbered as they come in the structure.", "The remaining notes are on the crystal's structure and ground state.", "A real form can lie above another if it is made at high pressure or temperature. DFT can also misrank two forms, as r²SCAN puts rutile above anatase, and hcp Co above bcc.", "r²SCAN can choose the wrong magnetic order, or give one to a crystal that really has none."], "caution": "The crystal's structure or ground state is in some doubt; see the notes after the results.", "structure": {"cell": {"a": 13.149, "b": 3.504, "c": 5.971, "beta": 117.55}, "sites": [["Mn", "2a", 0, 0, 0], ["Cr", "4i", 0.2571, 0, 0.2411], ["S", "4i", 0.1299, 0, 0.7982], ["S", "4i", 0.3597, 0, 0.6995]], "relaxed_in": "r²SCAN", "starting_structure": "a calculated one from the Materials Project"}, "values": {"anisotropy_constant_MJ_per_m3": 0.069, "anisotropy_energy_meV_per_magnetic_atom": 0.017, "easy_axis": "b", "hard_axis": "[203]", "direction_is_clear_of_the_known_error": false, "orbital_moments_μB": {"spins along b": {"Mn": 0.006, "Cr": -0.016}, "spins along [−0.15 0 1]": {"Mn": 0.007, "Cr": -0.015}}}, "ground_state": {"method": "r²SCAN", "program": "dft", "energy_above_hull_meV_per_atom": 32, "magnetic_order": "antiferromagnetic"}, "notes_on_the_results": {"notes": ["Spin–orbit coupling is added to the collinear state by second variation. In r²SCAN the spin moments within atomic spheres are Mn ±4.23, Cr ±2.63, S2 ±0.08 μB. The magnetic atoms are taken to be those of Mn and Cr. Without spin–orbit coupling, and on a rough k-mesh, the gap is about 1.0 eV.", "The easiest direction comes out as b. Spins along [−0.15 0 1] cost 0.0175 meV per magnetic atom more, and along [203], the hardest, 0.1113. The barrier between the first two is K = 0.069 MJ/m³. K is less than semilocal functionals usually miss by in an insulator, so which direction is easier isn't settled.", "In meV per magnetic atom, the energy along [−0.15 0 1] less that along b is made of −0.0132 from spin–orbit coupling in second variation and +0.0307 from the dipolar fields between the atoms (without a sample's shape). Half the change in each element's spin–orbit energy is Mn −0.0008, Cr −0.0078, S −0.0045. That splits what two elements cause together equally between them, and would add up to the first part if second order were exact.", "Orbital moments are means over a site's atoms, projected on orthogonalised (Löwdin) atomic orbitals, in second variation, and positive where parallel to the atom's spin.", "The dipolar part is summed over the spin density of the run without spin–orbit coupling. It leaves out each atom's field on itself, taking an atom to be all the points that lie nearest to it.", "In its projected form, r²SCAN sees the spin density only along the direction that is being tested, so a tilt of the spins away from that direction has no exchange field. Symmetry lets the spins cant when they lie along some of these directions. The projected form leaves out the energy of that canting, which can exceed the whole anisotropy, and reverse its sign. Second variation in the multicollinear form, which includes canting but can also give an ion a false anisotropy, above all one of spin ½, would make the whole energy along [−0.15 0 1] less that along b +0.0150 meV per magnetic atom, in place of +0.0175.", "The finest k-mesh has 640 points, with a smearing of 0.05 eV. The directions are compared by their free energies at that smearing. The PAW data and the cutoff, of 528 eV, are the defaults of the DFT code.", "The remaining notes are on the crystal's structure and ground state.", "The crystal lies 32 meV per atom above another structure of this formula, a measured one (COD 9012044) in space group Fd-3m.", "Without a U, the gap in r²SCAN of a compound with moments on an open d shell can be several times too narrow."]}, "run_times": {"this_property": ["r²SCAN single point (14 atoms, 80 k-points, spin-polarised): 19 s on 4 vCPUs (Intel Xeon).", "NumPy and SciPy, dipolar sum over the spin density: 7 s on 4 vCPUs (Intel Xeon).", "r²SCAN single point with force-theorem magnetic anisotropy, continued from the converged state, 3 runs (14 atoms, 80 k-points, spin-polarised): from 74 s to 4.8 min (640-point k-mesh for the non-self-consistent bands) on 4 vCPUs (Intel Xeon), summing to 10 min.", "Together these used 42 vCPU-minutes."]}}